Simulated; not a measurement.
{"formula": "Sc3Te3Se", "space_group": "I4_132", "property": "relaxed structure and formation energy", "method": {"name": "r²SCAN+rVV10", "program": "dft", "known_error": "On compounds with a large volume per atom in our tests, it missed measured formation enthalpies by 0.06 eV per atom and volumes by 1.7% on average. Its competing phases and elements may have used any of our builds. Put on one zero, their energies agreed within 0.13 meV per atom in nine of ten, but about one magnetic run in fifty ended in another state."}, "notes": ["A learned potential took the relaxation's first steps, and DFT finished it. No distortion of lower symmetry was looked for, except any that an order of spins or orbitals brings, so the crystal may be unstable against one.", "The values with spin–orbit coupling rest on a further run, with no atom moved. All the others leave it out.", "The hull is built from a list of measured and predicted phases of these elements, in the same method. Most of those were relaxed by a learned potential and then loosely by DFT, which in a few left the potential's cell as it was.", "In our tests the cohesive energies of 22 transition metals missed by 0.4 eV per atom on average, and a compound carries its elements' errors in proportion.", "The states at the Fermi level are averaged over about 0.1 eV.", "The formation energy is relative to hcp Sc (ferromagnetic in r²SCAN+rVV10, unlike the real metal; the moments lower that metal by about 40 meV per Sc atom), trigonal Te and trigonal Se.", "Our list of phases has no other structure of this formula, so none was compared."], "structure": {"cell": {"a": 11.378}, "sites": [["Sc", "24g", 0.125, 0.1214, 0.3714], ["Te", "24h", 0.125, 0.3781, 0.8719], ["Se", "8a", 0.125, 0.125, 0.125]], "relaxed_in": "r²SCAN+rVV10", "before_relaxation": {"source": "a calculated one from the Alexandria database", "space_group": "I4_132", "cell": {"a": 11.438}, "sites": [["Sc", "24g", 0.125, 0.1209, 0.3709], ["Te", "24h", 0.125, 0.3784, 0.8716], ["Se", "8a", 0.125, 0.125, 0.125]]}}, "values": {"formation_energy_eV_per_atom": -1.549, "energy_above_hull_meV_per_atom": 37, "cohesive_energy_eV_per_atom": 4.81, "band_gap_eV": 0.0, "states_at_fermi_level_per_eV_per_atom": 0.47, "unenhanced_sommerfeld_coefficient_mJ_per_K2_per_mol_of_atoms": 1.11, "density_g_per_cm3": 5.38, "volume_Å3_per_atom": 26.3, "magnetic_order": "none", "formation_energy_with_spin_orbit_eV_per_atom": -1.542, "band_gap_with_spin_orbit_eV": 0.0, "states_at_fermi_level_with_spin_orbit_per_eV_per_atom": 0.47, "dimensions_of_bonding": 3, "is_polar": false, "nearest_neighbours_Å": {"Sc–Se": 2.8, "Sc–Te": 2.88}, "neighbours": {"Sc": "2 Se at 2.80 Å and 4 Te (2 at 2.88 and 2 at 2.89 Å) [ScSe₂Te₄ octahedron]", "Te": "4 Sc (2 at 2.88 and 2 at 2.89 Å)", "Se": "6 Sc at 2.80 Å"}, "shortest_distances_of_other_pairs_Å": {"Sc–Sc": 3.91}, "lowest_mixture_of_other_formulas": [{"formula": "Sc3Te4", "space_group": "Pbam", "share_of_atoms": 0.75, "formation_energy_eV_per_atom": -1.455, "structure_is_by_analogy": true}, {"formula": "Sc3Se4", "space_group": "C2/m", "share_of_atoms": 0.25, "formation_energy_eV_per_atom": -1.98, "structure_is_by_analogy": true}], "energy_above_that_mixture_meV_per_atom": 37}, "notes_on_the_results": {"notes": ["Through its 4 Te and 2 Se, Sc shares edges with 9 Sc, and corners with 4 Sc (Sc–Se/Te–Sc 177 to 179°).", "No lower state came from starting with parallel or opposed spins."]}, "run_times": {"relaxation_and_ground_state": ["The learned potential PET-MAD, first guess at the structure, which DFT may not use (28 atoms): 10 s on 4 vCPUs (AMD EPYC).", "r²SCAN+rVV10 single point, 4 runs (28 atoms): from 23 s (4×4×4 k-mesh, light settings) to 49 s (4×4×4 k-mesh, spin-polarised, light settings) on 4 vCPUs (AMD EPYC), summing to 2.4 min.", "r²SCAN+rVV10 single point, 7 runs (spin-polarised, light settings): from 20 s (28 atoms, 4×4×4 k-mesh) to 56 s (56 atoms, 32 k-points) on 16 vCPUs, summing to 3.7 min.", "r²SCAN+rVV10 single point (28 atoms, 4×4×4 k-mesh, spin-polarised, light settings): 5 s on one H100 GPU.", "r²SCAN+rVV10 relaxation (28 atoms, 4×4×4 k-mesh, 5 steps): 25 s on 16 vCPUs (AMD EPYC).", "r²SCAN+rVV10 single point with band energies (28 atoms, 4×4×4 k-mesh, bands at 32 k-points): 23 s on 16 vCPUs (AMD EPYC).", "r²SCAN+rVV10 single point with density of states (28 atoms, 3×3×3 k-mesh, 6×6×6 k-mesh for the density of states): 60 s on 4 vCPUs (Intel Xeon Platinum 8259CL).", "r²SCAN+rVV10+SOC single point with density of states (28 atoms, 3×3×3 k-mesh, 6×6×6 k-mesh for the density of states): 2.0 min on 16 vCPUs (Intel Xeon).", "Together these used 2.0 vCPU-hours and 5 s of an H100."]}}